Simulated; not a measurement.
{"formula": "MgFeIr4Ga2", "space_group": "P4/mmm", "property": "relaxed structure and formation energy", "method": {"name": "r²SCAN", "program": "our DFT code", "known_error": "On magnetic metals in our tests, it missed measured formation enthalpies by 0.08 eV per atom and volumes by 2% on average. Its competing phases and elements may have used any of our builds. Put on one zero, their energies agreed within 0.13 meV per atom in nine of ten, but about one magnetic run in fifty ended in another state."}, "notes": ["A learned potential took the relaxation's first steps, and DFT finished it. No distortion of lower symmetry was looked for, except any that an order of spins or orbitals brings, so the crystal may be unstable against one.", "The values with spin–orbit coupling rest on a further run, with no atom moved and the spins started along c. All the others leave it out. In our tests on six compounds, our DFT code and VASP differed by 0.01 eV per atom on average in the coupling's effect on the formation energy.", "The hull is built from a list of measured and predicted phases of these elements, in the same method. Most of those were relaxed by a learned potential and then loosely by DFT, which in a few left the potential's cell as it was.", "In our tests the cohesive energies of 22 transition metals missed by 0.4 eV per atom on average, and a compound carries its elements' errors in proportion.", "The states at the Fermi level are averaged over about 0.1 eV.", "A label such as Ga1 counts that element's sites, in the structure's order.", "Our list of phases has no other structure of this formula, so none was compared.", "r²SCAN puts the magnetic metals Cr, Fe and Co too low in energy beside many of their compounds, so one that has been made can seem unstable, most of all where that element is among its competing phases. In our tests, the formation energies of CoSb, Co₂P, Zr₂Co, HfCo₂, FeGe, FeSi and Cr₃Si lay about 0.1 to 0.2 eV per atom above measured ones, but those of Pt's alloys with Cr or Fe (CrPt₃, FePt, FePt₃ and Fe₃Pt) lay about as far below.", "r²SCAN can give a metal moments that are too large, or that the real one lacks, and can choose the wrong order."], "values": {"formation_energy_eV_per_atom": -0.464, "energy_above_hull_meV_per_atom": 0, "cohesive_energy_eV_per_atom": 5.53, "band_gap_eV": 0.0, "states_at_fermi_level_per_eV_per_atom": 0.16, "unenhanced_sommerfeld_coefficient_mJ_per_K2_per_mol_of_atoms": 0.38, "density_g_per_cm3": 14.84, "volume_Å3_per_atom": 13.82, "magnetic_order": "ferromagnetic", "kind_of_order_is_decided_in_this_method": true, "net_moment_μB_per_formula_unit": 4.29, "formation_energy_with_spin_orbit_eV_per_atom": -0.439, "band_gap_with_spin_orbit_eV": 0.0, "states_at_fermi_level_with_spin_orbit_per_eV_per_atom": 0.17, "dimensions_of_bonding": 3, "is_polar": false, "nearest_neighbours_Å": {"Fe–Ir": 2.59, "Ir–Ga": 2.59, "Mg–Ir": 2.64}, "neighbours": {"Mg": "8 Ir at 2.64 Å and 6 Ga at 3.02 Å", "Fe": "8 Ir at 2.59 Å and 6 Ga at 3.02 Å", "Ir": "2 Fe at 2.59 Å, 4 Ga (2 at 2.59 and 2 at 2.64 Å), 2 Mg at 2.64 Å and 6 Ir (1 at 2.94, 4 at 3.02 and 1 at 3.11 Å)", "Ga1": "8 Ir at 2.59 Å, 2 Mg at 3.02 Å and 4 Fe at 3.02 Å", "Ga2": "8 Ir at 2.64 Å, 2 Fe at 3.02 Å and 4 Mg at 3.02 Å"}, "lowest_mixture_of_other_formulas": [{"formula": "MgIr4Ga3", "space_group": "R-3m", "share_of_atoms": 0.5, "formation_energy_eV_per_atom": -0.534, "structure_is_by_analogy": true}, {"formula": "FeIr", "space_group": "Pm-3m", "share_of_atoms": 0.25, "formation_energy_eV_per_atom": -0.2, "structure_is_by_analogy": true}, {"formula": "MgIr2Ga", "space_group": "Fm-3m", "share_of_atoms": 0.25, "formation_energy_eV_per_atom": -0.51, "structure_is_from": "the Materials Project"}], "energy_above_that_mixture_meV_per_atom": -20}, "structure": {"cell": {"a": 4.276, "c": 6.046}, "sites": [["Mg", "1a", 0, 0, 0], ["Fe", "1d", 0.5, 0.5, 0.5], ["Ir", "4i", 0, 0.5, 0.257], ["Ga", "1b", 0, 0, 0.5], ["Ga", "1c", 0.5, 0.5, 0]], "relaxed_in": "r²SCAN", "before_relaxation": {"source": "a calculated one from the Open Quantum Materials Database", "space_group": "P4/mmm", "cell": {"a": 4.308, "c": 6.096}, "sites": [["Mg", "1a", 0, 0, 0], ["Fe", "1d", 0.5, 0.5, 0.5], ["Ir", "4i", 0, 0.5, 0.2567], ["Ga", "1b", 0, 0, 0.5], ["Ga", "1c", 0.5, 0.5, 0]]}}, "notes_on_the_results": {"notes": ["The formation energy is relative to hcp Mg, ferromagnetic bcc Fe, fcc Ir and α-Ga.", "The relaxed crystal is itself among the listed phases, one from OQMD."]}, "run_times": {"relaxation_and_ground_state": ["The learned potential PET-OMat, first guess at the structure, which DFT may not use (8 atoms): 8 s on 4 vCPUs (Intel Xeon).", "Our DFT code, r²SCAN single point, 10 runs: from 9 s (8 atoms, 392 k-points, light settings) to 24 s (8 atoms, 768 k-points, spin-polarised) on 4 vCPUs (AMD EPYC), summing to 2.9 min.", "Our DFT code, r²SCAN single point, 5 runs (spin-polarised): from 12 s (16 atoms, 250 k-points, light settings) to 37 s (32 atoms, 196 k-points) on 16 vCPUs (AMD EPYC), summing to 96 s.", "Our DFT code, r²SCAN relaxation, 2 runs (spin-polarised): 11 s (8 atoms, 360 k-points, 5 steps) and 33 s (32 atoms, 98 k-points, 4 steps) on 16 vCPUs (AMD EPYC).", "Our DFT code, r²SCAN single point with band energies (8 atoms, 768 k-points, bands at 193 k-points, spin-polarised): 12 s on 16 vCPUs (AMD EPYC).", "Our DFT code, r²SCAN single point with density of states (8 atoms, 245 k-points, 1,960-point k-mesh for the density of states, spin-polarised): 10 s on 16 vCPUs (AMD EPYC).", "Our DFT code, r²SCAN+SOC single point with density of states (8 atoms, 245 k-points, 1,960-point k-mesh for the density of states): 30 s on 16 vCPUs (AMD EPYC).", "Together these used 63 vCPU-minutes."]}}